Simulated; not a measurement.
{"property": "core-level binding energies and their shifts (XPS)", "surface": "bare monoclinic HfO₂(-111)", "species": "SiCl4 (silicon tetrachloride), adsorbed whole. 2 of its Cl are each bonded to 1 Hf of the surface; its Si is bonded to 1 O of the surface.", "structure_from": "r²SCAN+rVV10 in our DFT code relaxed it, after a search with a learned potential. It's the lowest structure found in which the adsorbate stays whole, but the search also met a lower product of a reaction. In that functional it lies at -1.80 eV from the clean slab and the free adsorbate.", "series": ["Core levels after adsorption of the chlorosilanes on bare monoclinic HfO₂(-111), changing the number of Cl", "Core levels after adsorption of the methylchlorosilanes on bare monoclinic HfO₂(-111), changing the number of Cl", "Core levels after adsorption of the compounds SiX4 on bare monoclinic HfO₂(-111), changing the ligands", "Core levels after adsorption of the compounds MCl4 on bare monoclinic HfO₂(-111), changing the central atom M", "Core levels after adsorption of SiCl4 on bare oxides, changing the oxide", "Core levels after adsorption of SiCl4 on bare HfO₂, changing its form and face", "Core levels after adsorption of SiCl4 on monoclinic HfO₂(-111), changing how the surface is ended"], "slab": "The slab was cut from the bulk crystal, with 3 trilayers, of which the lowest is held. Its back is bare and relaxed. Here its cell has 72 O, 36 Hf, Si and 4 Cl in all, on 1.31 nm², which makes 0.76 of the added species per nm².", "definition": "A binding energy is the energy that takes one electron out of that atom's core shell, with the other electrons relaxed and the nuclei held, as in the main line of an X-ray photoelectron spectrum (XPS). It counts from the clean face's vacuum level, with the substrate's own lines held where they are on the clean face, as spectra are aligned in practice. A measured spectrum counts from the sample's Fermi level, and so lies several eV lower, so it's the distances between the lines here, the substrate's included, that compare with one. A shift is this line less the other, so that a positive one is a higher binding energy. Its initial-state part is the change in the depth of the shell's Kohn–Sham level without a hole, and its final-state part is the rest, which is negative where the hole is better screened. Satellites, multiplets and vibrations are left out.", "method": "Plane-wave PAW DFT in VASP 6.6.1, in r²SCAN, HSE06 and PBEsol, all on that one structure, with a cutoff of 450 eV, real-space projectors, Gaussian smearing of 0.05 eV, the Γ point, and the Coulomb kernel cut off across the vacuum. The PAW files are O, Hf_sv_GW, Si_GW and Cl_GW. Each energy is the difference of two self-consistent total energies, with and without the hole (ΔSCF). The hole is spherical and has no spin, and the rest of the core is frozen. The runs have no spin. The electron leaves the slab. Our own classical correction turns the thin slab, with a hole in every cell, into a thick solid with one hole. It treats the hole as a charge in a layered dielectric (after Komsa and Pasquarello, Phys. Rev. Lett. 110, 095505, 2013), whose permittivity is the slab's own answer to a field in r²SCAN. With a hole the bands' fillings are held, with few or no empty bands, so VASP's warnings of too few bands and of their order are expected. The energy is minimised until a step gains under 3 meV, or for at most 16 steps (twice, if those still gain over 30), in PBEsol from the ground state's orbitals, and then in each other functional from the last one's. That aims at the state which grows out of the ground state, though where the hole pulls an empty level down, electrons can drift into it. Charges are Bader's, from critic2, and count the hole's own. They're only a rough guide to a shift, since a hole makes its atom's basin swell, and the border between two atoms of one element moves easily. So a species' gain of Bader electrons overstates what the hole draws from the slab, most of all where its atom is bonded to the surface. A bond here is a distance within about 0.4 Å of the sum of two covalent radii.", "scale": "The calculation gives only differences, so each functional is made to match one measured line of each element, which no shift depends on: Si 2p3/2 at 107.1 eV in SiH4 gas (our estimate from the 107.3 eV that Ozaki et al., 2016 give for Si 2p, which we take for the doublet's centre); Cl 2p3/2 at 207.39 eV in HCl gas (as given by Beach, 1985); Hf 4f7/2 at 14.2 eV from the Fermi level in hafnium (as given by the X-Ray Data Booklet), with HSE06 made to match r²SCAN on HfCl4 gas instead; O 1s at 539.9 eV in H2O gas (as given by Ozaki et al., 2016). ", "known_errors": "Our lab check was on OH, water and small molecules on oxides, half of them on TiO₂. r²SCAN missed 14 measured shifts between two lines of one element in one sample by 0.30 eV on average, or 11% of their mean size (HSE06 by 0.31 eV and PBEsol by 0.29 eV), and by 1.1 at most, and had the right sign in 14 of the 14 of 0.2 eV or more. It missed 4 distances between lines of unlike elements by 0.34 eV on average, or 0.16% (HSE06 by 0.26 eV and PBEsol by 0.53 eV), and by 0.5 at most. That met our own marks. It had no case like this one, with such a species on this sort of substrate, so these values' errors may be larger. A transition metal's own line in a compound is less sure: r²SCAN missed 6 measured shifts of Ti, Cr, Fe and Co between gases by 0.45 eV on average, or 18% (HSE06 by 0.30 eV). The scale of Hf is set in a metallic crystal, and carries over to other materials less well. On such scales r²SCAN's binding energies of gases were off from measurements by -0.1 to +0.1 eV for Sn, -1.2 to -0.3 eV for Ti, -1.1 to -0.3 eV for Cr, +0.3 to +0.4 eV for Fe and +0.2 to +0.9 eV for Co (at most 0.3%), and no other element was tested. A distance between such a line and another element's has that error too, and shifts between like compounds should be surer. On the molecules by which we chose the PAW files, r²SCAN's shifts differed on average from those of all-electron PySCF, whose whole core relaxes, by 0.18 eV for Si (7%; 6 molecules; 0.11 eV in the final-state part alone), 0.09 eV for Cl (3%; 7 molecules; 0.03 eV in the final-state part alone), 0.04 eV for Hf (2%; 3 molecules; 0.25 eV in the final-state part alone) and 0.03 eV for O (2%; 8 molecules; 0.05 eV in the final-state part alone). In tests on a few insulators and semiconductors, a line moved by 0.03 eV on average and 0.16 at most with the holes twice as far apart, at the same coverage (21 holes, in PBEsol); by 0.03 eV on average and 0.10 at most with a thicker slab (9 holes, in PBEsol); by 0.01 eV on average and 0.08 at most with a finer k-mesh (15 holes, in PBEsol); by 0.03 eV on average and 0.13 at most with a cutoff of 600 eV and exact projectors (9 holes, in r²SCAN). Between our thin slabs of one compound, the distance of the substrate's own lines from each other varies by up to about 0.4 eV (0.7 in SrTiO₃). No shift of a surface species from a free molecule was checked against measurements, and such a one also has the error of the face's vacuum level. The lines are for this coverage, and include the field of the species in the other cells. In three PBEsol tests outside metals, a quarter of the coverage moved a line by 0.14 to 0.37 eV, or 14 to 27% of the species' change to the vacuum level. A line also depends on its structure: bonds 0.02 Å shorter moved one molecule's Hf 4f by 0.22 eV.", "substrate": {"about": "Its own lines are of a hole on one atom near the clean slab's middle, which is only 4 Å under its outermost atoms, moved by their initial-state shifts to the mean of that element's atoms there.", "binding_energy_eV": {"Hf 4f7/2": {"r²SCAN": 21.57, "HSE06": 21.54, "PBEsol": 21.24}, "O 1s": {"r²SCAN": 535.48, "HSE06": 535.48, "PBEsol": 535.65}}, "standard_deviation_of_those_atoms'_levels_in_r²SCAN_eV": {"Hf": 0.1, "O": 0.33}, "electronic_permittivity_in_the_slab's_middle_in_r²SCAN": 4.5, "change_of_the_vacuum_level_from_the_clean_face's_in_r²SCAN_eV": 0.83}, "lines": [{"line": "Si 2p3/2", "atom": "Si1", "which_is": "Si in SiCl4, bonded to 4 Cl, and to O of the surface", "atoms_like_it_with_itself": 1, "bond_lengths_ang": {"Cl": [2.11, 2.12, 2.2, 2.21], "surface O": [1.68]}, "height_over_the_clean_face's_outermost_heavy_atom_ang": 1.7, "binding_energy_eV": {"r²SCAN": 108.35, "HSE06": 108.46, "PBEsol": 108.1}, "shifts": [{"from": "free SiCl4's Si bonded to 4 Cl", "eV": {"r²SCAN": -1.85, "HSE06": -1.81, "PBEsol": -1.88}, "initial-state_part_in_r²SCAN_eV": -0.51, "final-state_part_in_r²SCAN_eV": -1.34}], "in_r²SCAN": {"bader_charge_without_and_with_the_hole_e": [2.93, 2.33], "species'_gain_of_bader_electrons_with_the_hole": 0.3, "correction_for_the_hole's_images_already_included_eV": 2.66}}, {"line": "Cl 2p3/2", "atom": "Cl2", "which_is": "Cl in SiCl4, bonded to Si, and to Hf of the surface", "atoms_like_it_with_itself": 2, "bond_lengths_ang": {"Si": [2.21], "surface Hf": [2.83]}, "height_over_the_clean_face's_outermost_heavy_atom_ang": 1.3, "binding_energy_eV": {"r²SCAN": 204.44, "HSE06": 204.43, "PBEsol": 204.43}, "shifts": [{"from": "free SiCl4's Cl bonded to Si", "eV": {"r²SCAN": -2.27, "HSE06": -2.29, "PBEsol": -2.27}, "initial-state_part_in_r²SCAN_eV": -0.66, "final-state_part_in_r²SCAN_eV": -1.61}], "in_r²SCAN": {"bader_charge_without_and_with_the_hole_e": [-0.73, -0.02], "species'_gain_of_bader_electrons_with_the_hole": 0.17, "range_of_the_like_atoms'_initial-state_shifts_from_this_one_eV": [0.0, 0.18], "correction_for_the_hole's_images_already_included_eV": 2.6}}, {"line": "Cl 2p3/2", "atom": "Cl3", "which_is": "Cl in SiCl4, bonded to Si", "atoms_like_it_with_itself": 1, "bond_lengths_ang": {"Si": [2.12]}, "height_over_the_clean_face's_outermost_heavy_atom_ang": 3.8, "binding_energy_eV": {"r²SCAN": 203.78, "HSE06": 203.78, "PBEsol": 203.81}, "shifts": [{"from": "free SiCl4's Cl bonded to Si", "eV": {"r²SCAN": -2.94, "HSE06": -2.94, "PBEsol": -2.88}, "initial-state_part_in_r²SCAN_eV": -1.7, "final-state_part_in_r²SCAN_eV": -1.24}], "in_r²SCAN": {"bader_charge_without_and_with_the_hole_e": [-0.72, 0.03], "species'_gain_of_bader_electrons_with_the_hole": 0.15, "correction_for_the_hole's_images_already_included_eV": 2.88}}, {"line": "Cl 2p3/2", "atom": "Cl4", "which_is": "Cl in SiCl4, bonded to Si", "atoms_like_it_with_itself": 1, "bond_lengths_ang": {"Si": [2.11]}, "height_over_the_clean_face's_outermost_heavy_atom_ang": 2.0, "binding_energy_eV": {"r²SCAN": 204.26, "HSE06": 204.26, "PBEsol": 204.25}, "shifts": [{"from": "free SiCl4's Cl bonded to Si", "eV": {"r²SCAN": -2.45, "HSE06": -2.46, "PBEsol": -2.44}, "initial-state_part_in_r²SCAN_eV": -1.15, "final-state_part_in_r²SCAN_eV": -1.3}], "in_r²SCAN": {"bader_charge_without_and_with_the_hole_e": [-0.74, 0.01], "species'_gain_of_bader_electrons_with_the_hole": 0.14, "correction_for_the_hole's_images_already_included_eV": 2.72}}, {"line": "Hf 4f7/2", "atom": "Hf5", "which_is": "surface Hf bonded to 6 O, and to Cl of the species", "atoms_like_it_with_itself": 2, "bond_lengths_ang": {"O": [2.04, 2.06, 2.13, 2.17, 2.2, 2.26], "species Cl": [2.66]}, "height_over_the_clean_face's_outermost_heavy_atom_ang": -0.9, "binding_energy_eV": {"r²SCAN": 21.72, "HSE06": 21.71, "PBEsol": 21.36}, "shifts": [{"from": "the substrate's own line", "eV": {"r²SCAN": 0.15, "HSE06": 0.17, "PBEsol": 0.12}, "initial-state_part_in_r²SCAN_eV": 0.09, "final-state_part_in_r²SCAN_eV": 0.06}], "in_r²SCAN": {"bader_charge_without_and_with_the_hole_e": [2.65, 2.77], "correction_for_the_hole's_images_already_included_eV": 2.34}}, {"line": "O 1s", "atom": "O6", "which_is": "surface O bonded to 2 Hf, and to Si of the species", "atoms_like_it_with_itself": 1, "bond_lengths_ang": {"Hf": [2.12, 2.17], "species Si": [1.68]}, "height_over_the_clean_face's_outermost_heavy_atom_ang": 0.0, "binding_energy_eV": {"r²SCAN": 535.88, "HSE06": 535.87, "PBEsol": 535.99}, "shifts": [{"from": "the substrate's own line", "eV": {"r²SCAN": 0.39, "HSE06": 0.38, "PBEsol": 0.34}, "initial-state_part_in_r²SCAN_eV": -0.16, "final-state_part_in_r²SCAN_eV": 0.55}], "in_r²SCAN": {"bader_charge_without_and_with_the_hole_e": [-1.47, -0.88], "correction_for_the_hole's_images_already_included_eV": 2.46}}], "agreement_of_the_functionals": {"shifts_whose_sign_they_agree_on": 6, "shifts_whose_sign_they_disagree_on": 0, "their_mean_span": "0.05 eV, or 3% of the shifts' mean size"}, "clean_face's_top_atoms'_binding_energies_in_r²SCAN_eV": ["O bonded to 2 Hf, 0.0 Å deep: 534.35", "Hf bonded to 6 O, 1.4 Å deep: 21.67", "O bonded to 3 Hf, 0.5 Å deep: 535.17", "Hf bonded to 7 O, 1.4 Å deep: 21.33", "O bonded to 4 Hf, 2.2 Å deep: 535.37", "O bonded to 3 Hf, 1.0 Å deep: 535.04", "O bonded to 3 Hf, 2.5 Å deep: 535.28"], "structure": {"about": "In Å, with z along the outward normal. The atoms with lines are numbered, and the rest of the species and the slab's nearest atoms follow.", "cell_ang": [[11.87, 0.0, 0.0], [-4.945, 11.033, 0.0], [0.0, 0.0, 23.0]], "atoms": ["Si1 0.00 0.00 0.00", "Cl2 1.33 1.71 -0.42", "Cl3 0.18 0.43 2.06", "Cl4 0.62 -1.99 0.29", "Hf5 -1.95 0.64 -2.59", "O6 -0.21 -0.24 -1.65", "Cl -2.10 0.65 0.06", "O -0.92 -0.25 -4.12", "O -0.64 2.22 -2.80", "Hf 0.83 -1.17 -3.24", "O -3.67 0.68 -3.84", "O -3.02 2.52 -2.19", "O -3.04 -1.31 -2.28", "O -0.43 -2.74 -2.85", "Hf 1.34 2.76 -3.05", "O 3.35 2.40 -2.39", "O 1.77 0.79 -3.63", "O 2.63 -1.20 -2.18", "Hf -4.92 -0.90 -3.14", "Hf -1.80 4.03 -2.87", "Hf -4.87 2.61 -3.14"]}, "run_times": ["the ground state of a slab in VASP, in PBEsol and then r²SCAN and then HSE06, with its answer to a field (113 atoms): 3,192 s on 16 vCPUs (Intel Xeon).", "a core hole of a slab in VASP, in PBEsol and then r²SCAN and then HSE06, 6 runs (113 atoms): 1,839 to 2,364 s each on 16 vCPUs (AMD EPYC, Intel Xeon)."]}